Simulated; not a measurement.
{"formula": "PrScO3", "space_group": "Pnma", "property": "relaxed structure and ground state", "method": {"name": "AM05", "program": "VASP 6.6.1", "in_general": "The crystal is relaxed with density functional theory in VASP, a plane-wave PAW code, using AM05, a GGA functional, with spin. DFT starts from a learned potential's guess (PET-MAD or PET-OMat) where that lies near the starting structure, and from the starting structure too where the guess goes far. A few collinear magnetic orders are tried wherever a moment survives, and the relaxation keeps the starting symmetry unless such an order lowers it. All this is at 0 K, for perfectly ordered crystals, without zero-point energy, spin–orbit coupling, a Hubbard U or long-range dispersion forces. VASP gives the energies, forces and stresses, and our own optimiser moves the atoms and the cell, with the stress corrected for the finite cutoff.", "caveats": ["Holding 4f in the core can leave false steps in formation energy against La and Lu, which keep it in the valence. We haven't measured them in AM05. A frozen 4f shell overstates the lanthanides' contraction. In our r²SCAN tests against measured cells, insulators' volumes were typically 2% too large with Pr or Nd and 1 to 2% too small with Dy to Tm, against 0.5% too large with Y, La or Lu.", "Our PAW files hold the 4f electrons of Pr in the core, as those of a trivalent ion, so its 4f moments and levels are left out unless a method treats that shell by name."]}, "notes": ["Pr is calculated as trivalent, with its 4f electrons held in the core, so their moment and levels are left out.", "Holding 4f in the core can leave false steps in formation energy against La and Lu, which keep it in the valence. We haven't measured them in AM05. A frozen 4f shell overstates the lanthanides' contraction. In our r²SCAN tests against measured cells, insulators' volumes were typically 2% too large with Pr or Nd and 1 to 2% too small with Dy to Tm, against 0.5% too large with Y, La or Lu."], "structure": {"cell": {"a": 5.783, "b": 8.016, "c": 5.583}, "sites": [["Pr", "4c", 0.0544, 0.25, 0.4845], ["Sc", "4a", 0, 0, 0], ["O", "4c", 0.4621, 0.25, 0.6057], ["O", "8d", 0.2021, 0.5564, 0.7017]], "relaxed_in": "AM05", "starting_structure": "a measured one from the Crystallography Open Database", "before_relaxation": {"space_group": "Pnma", "cell": {"a": 5.78, "b": 8.025, "c": 5.608}, "sites": [["Pr", "4c", 0.0507, 0.25, 0.4879], ["Sc", "4a", 0, 0, 0], ["O", "4c", 0.4605, 0.25, 0.6052], ["O", "8d", 0.1992, 0.5555, 0.6977]]}}, "values": {"volume_Å3_per_atom": 12.94, "density_g_per_cm3": 6.0, "band_gap_eV": 4.33, "least_direct_gap_eV": 4.33, "magnetic_order_without_4f_moments": "none"}, "measured": ["Measured at 298 K: a = 5.780 Å, b = 8.025 Å and c = 5.608 Å (Gesing et al., Zeitschrift für Kristallographie - New Crystal Structures 224, 365, 2009; COD 8103032). The relaxed volume is 0.5% smaller. In the measured cell, the relaxed fractional coordinates put every atom within 0.03 Å of its measured place."], "notes_on_the_results": {"notes": ["Relaxed PrScO₃: space group Pnma, 20 atoms in the primitive cell, 12.94 Å³ per atom, 6.00 g/cm³", "Neighbours: Pr has 8 O at 2.35 to 2.87 Å [1 more O at 3.34 Å]. Sc has 6 O (2 at 2.08, 2 at 2.10 and 2 at 2.11 Å) [ScO₆ octahedron]. O1 has 2 Sc at 2.10 Å (145° apart) and 2 Pr at 2.35 and 2.45 Å. O2 has 2 Sc at 2.08 and 2.11 Å (147° apart) and 3 Pr (1 at 2.39, 1 at 2.62 and 1 at 2.87 Å). The shortest Pr–Sc distance is 3.27 Å and Pr–Pr 3.90 Å.", "Elemental O couldn't be calculated in AM05, so there is no formation energy.", "Magnetism: no moments survive from a start with parallel spins. Pr's 4f moment is left out, since its 4f electrons are held in the core.", "Band gap (AM05): 4.33 eV, direct, at Γ. The valence bands are as high at a point near k = (0.14, 0, 0.22), to within 0.01 eV. Here k is in the reciprocal axes of the conventional cell."]}, "run_times": {"this_calculation": ["VASP, AM05 single point, 2 runs (20 atoms): 72 s (24 k-points, spin-polarised, light settings) and 1.9 min (90 k-points) on 32 vCPUs (AMD EPYC).", "The learned potential PET-OMat, finite-difference Hessian to precondition DFT's relaxation (20 atoms): 11 s on 4 vCPUs (AMD EPYC).", "VASP, AM05 relaxation (20 atoms, 24 k-points, 3 steps): 2.7 min on 32 vCPUs (AMD EPYC).", "VASP, AM05 single point with band energies (20 atoms, 36 k-points, bands at 96 k-points): 3.0 min on 32 vCPUs (Intel Xeon).", "Together these used 4.7 vCPU-hours."]}}